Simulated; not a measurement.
{"formula": "V7Mo3Cr2", "space_group": "I4/mmm", "property": "magnetic ground state among collinear orders", "method": {"name": "r²SCAN", "program": "dft", "known_error": "On metals of V to Ni other than oxides and halides in our tests, it told rightly whether a magnet has a net moment or is an antiferromagnet in 82 of 96, made strong magnets' net moments 14% too large on average, and gave moments to 13 of 22 that have no magnetic order. Its competing phases and elements may have used any of our builds. Put on one zero, their energies agreed within 0.13 meV per atom in nine of ten, but about one magnetic run in fifty ended in another state."}, "notes": ["The moments are spins alone, and a site's is that within a sphere whose radius is about 0.4 of its atom's shortest bond.", "A label such as V1 counts that element's sites, in the structure's order.", "The polarisation is averaged over about 0.1 eV.", "Moments that are too large can reverse the polarisation's sign, as they do in iron.", "r²SCAN puts the magnetic metals Cr, Fe and Co too low in energy beside many of their compounds, so one that has been made can seem unstable, most of all where that element is among its competing phases.", "In our tests r²SCAN made most magnetic metals' net moments too large, a few by over half. A weak moment can be several times too large, and even a large one may not be real."], "caution": "Some of these results are doubtful; see the notes after them.", "values": {"magnetic_order": "ferrimagnetic", "kind_of_order_is_decided_in_this_method": true, "net_moment_μB_per_formula_unit": 0.07, "magnetisation_T": 0.005, "site_moments_μB": {"V1": 0.79, "V2": 0.68, "V3": 0.34, "Mo1": -0.09, "Mo2": -0.26, "Cr": -1.53}, "spin_polarisation_at_fermi_level_percent": 5, "list_of_orders": [{"order": "the ground state's order (spins opposed in all of the Cr–V2 pairs at 2.62 Å, none of the V1–V1 pairs at 4.25 Å and none of the Cr–Cr pairs at 4.30 Å)", "energy_meV_per_magnetic_atom": 0}, {"order": "spins opposed in all of the Cr–Cr pairs at 4.30 Å (no moment on V)", "energy_meV_per_magnetic_atom": 5.5}, {"order": "spins opposed in all of the V1–V1 pairs at 4.25 Å and half of the Cr–Cr pairs at 4.30 Å (0.6 μB on only 1/3 of the V and 1.0 μB on Cr)", "energy_meV_per_magnetic_atom": 16.6}]}, "structure": {"cell": {"a": 4.25, "c": 18.115}, "sites": [["V", "2a", 0, 0, 0], ["V", "4d", 0, 0.5, 0.25], ["V", "8g", 0, 0.5, 0.0852], ["Mo", "2b", 0, 0, 0.5], ["Mo", "4e", 0, 0, 0.3316], ["Cr", "4e", 0, 0, 0.1649]], "relaxed_in": "r²SCAN", "starting_structure": "a calculated one from the Alexandria database"}, "ground_state": {"method": "r²SCAN", "program": "dft", "energy_above_hull_meV_per_atom": 45}, "notes_on_the_results": {"notes": ["By their coarse meshes of k-points, the list's energies can be several meV off.", "Spins are opposed in all of the Cr–V2 pairs at 2.62 Å and in all of the Cr–V1 pairs at 2.99 Å.", "This is the lowest state found from 81 collinear starts. The list's distances and energies, per magnetic atom, are from rougher runs with fewer k-points, on the structure relaxed from parallel spins. Some spins of a parallel start turned over by themselves, so there is no relaxed parallel state to compare with. The list leaves out the state without moments, which lies at +23. The atoms that count as magnetic here are 3/7 of the V and all of the Cr."]}}